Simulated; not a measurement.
{"formula": "La4Pt2Au3", "space_group": "P-3m1", "property": "orbital make-up of the electronic states", "method": {"name": "r²SCAN, with Löwdin's projections of the states", "program": "our DFT code", "known_error": "In our tests on 61 crystals, our DFT code and VASP agreed within 0.05 eV on a centre and 1 point on a share nine times in ten, but another choice of orbitals often changes a share by 10 to 60% of itself, and typically moves a centre by 0.1 eV, or by 0.3 for an early metal's d and 0.7 for a metal's p."}, "notes": ["Our DFT code projects the states on free atoms' orbitals, made orthogonal by Löwdin's method, and our own script averages over energy, so counts and shares are approximate.", "A shell's centre is the mean energy of the middle 80% of its filled states, over all its element's atoms, and its marks are the means around their 10% and 90% points. Its count includes its share of the bonds, so a formally empty shell has one too.", "Energies are from the Fermi level, and states are counted down to −12 eV, or −17 for La 5d. A shell may have gaps between its marks, so its centre is a mean and needn't be a level. Weight in a distant band can pull a mark far out, and the centre too.", "Densities of states are of both spins, and are converged to about 5%, except beside narrow peaks and in dips. Those at the Fermi level are averaged over about 0.1 eV, so beside a steep edge they take in its tail.", "The rest of the states lies in shells that aren't named, such as most elements' outer s, or in no orbital, as between the atoms. Most metals' empty p shells aren't projected on, so their neighbours' counts and shares take in part of that weight.", "The d shell of La is wide enough to take in part of the neighbours' states, so its weight in the filled states and at the Fermi level can be too high.", "The f shell of La is empty in the free atom, so its count is mixed in from other states, and its weight in the filled states and at the Fermi level depends much on the projection.", "These states are calculated without spin–orbit coupling, which would split Au 5d and Pt 5d."], "values": {"filled_shells": {"La 5d": {"electrons_per_atom": 2.2, "centre_eV": -2.69, "lower_mark_eV": -5.4, "upper_mark_eV": -0.3}, "La 4f": {"electrons_per_atom": 0.2, "centre_eV": -2.46, "lower_mark_eV": -4.9, "upper_mark_eV": -0.2}, "Pt 5d": {"electrons_per_atom": 8.9, "centre_eV": -3.38, "lower_mark_eV": -4.3, "upper_mark_eV": -2.6}, "Au 5d": {"electrons_per_atom": 9.6, "centre_eV": -4.73, "lower_mark_eV": -5.6, "upper_mark_eV": -3.2}}, "states_at_the_fermi_level_per_eV_per_atom": 0.65, "mean_states_per_eV_per_atom_in_ranges_from_the_fermi_level": {"−1.5 to 0 eV": 0.42, "−0.3 to 0 eV": 0.68, "0 to 0.3 eV": 0.72, "0 to 1.5 eV": 0.97}, "shares_at_the_fermi_level_percent": {"La 5d": 58, "La 4f": 8, "Pt 5d": 5, "Au 5d": 4, "the rest": 26}, "states_at_the_fermi_level_per_eV_per_atom_of_its_element": {"La 5d": 0.85, "La 4f": 0.11, "Pt 5d": 0.15, "Au 5d": 0.07}}, "structure": {"cell": {"a": 4.951, "c": 10.48}, "sites": [["La", "2c", 0, 0, 0.3391], ["La", "2d", "1/3", "2/3", 0.117], ["Pt", "2d", "1/3", "2/3", 0.8056], ["Au", "1a", 0, 0, 0], ["Au", "2d", "1/3", "2/3", 0.5065]], "relaxed_in": "r²SCAN", "starting_structure": "a calculated one from the Alexandria database"}, "ground_state": {"method": "r²SCAN", "program": "our DFT code", "energy_above_hull_meV_per_atom": 106, "magnetic_order": "none"}, "notes_on_the_results": {"notes": ["Within 1.5 eV of the Fermi level the density of states, per eV and atom and averaged over about 0.1 eV, is highest (1.52) at +1.45 eV. Within 1.5 eV of the Fermi level it is lowest (0.12) at the lower end of that range."]}, "run_times": {"this_property": ["Our DFT code, r²SCAN single point with density of states (9 atoms, 256 k-points, 1,575-point k-mesh for the density of states): 28 s on 16 vCPUs (Intel Xeon)."]}}